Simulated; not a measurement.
{"formula": "PdGeO4", "space_group": "C2/m", "property": "Seebeck coefficient against doping and temperature", "of": {"carriers": "electrons"}, "method": {"name": "Boltzmann equation at a constant relaxation time, on HSE06's bands with spin–orbit coupling, as our own script fitted them to its levels and r²SCAN's", "program": "The DFT code and BoltzTraP2 26.3.1", "known_error": "In our only tests with gaps over 1 eV in r²SCAN, on three oxides and TiCoSb, whose gaps reach 2.2 eV, it fell short of all 14 measured coefficients, typically by a third."}, "notes": ["BoltzTraP2 interpolated the bands from 680 k-points that symmetry leaves distinct, and misses further points near the edges by about 1 meV.", "Each mass is that of one parabolic band with as many electrons and the same conductivity or Seebeck coefficient.", "While one sign of carrier conducts, the coefficient depends on how the relaxation time changes with energy, and not on its length. The second set of values has scattering in proportion to the density of states, which in doped crystals missed measurements by more, nearly always falling short, and sometimes had the wrong sign.", "Doping only moves the Fermi level in the static crystal's bands, which is crude at 10²¹ per cm³. Phonon drag and polarons are left out, and whether the crystal can be so doped or so heated isn't calculated.", "The remaining notes are on the crystal's structure and ground state.", "In our tests on compounds of Rh, Ir, Pd, Pt or Au with oxygen or a halogen, the gap in r²SCAN+rVV10 was typically 30 to 50% narrower than HSE06's, which may itself be too wide."], "caution": "Some of these results are doubtful; see the notes after them.", "values": {"net_doping_per_cm3": [1e+18, 1e+19, 1e+20, 1e+21], "seebeck_coefficient_microvolt_per_K": {"300 K": [-604, -406, -211, -48], "600 K": [-679, -480, -284, -116], "900 K": [-740, -542, -346, -172]}, "seebeck_coefficient_with_scattering_by_density_of_states_microvolt_per_K": {"300 K": [-572, -376, -191, -28], "600 K": [-645, -447, -250, -55], "900 K": [-683, -484, -286, -92]}, "seebeck_coefficient_by_axis_microvolt_per_K": {"best conducting": {"300 K": [-605, -407, -212, -49], "600 K": [-679, -480, -284, -115], "900 K": [-739, -541, -345, -169]}, "second": {"300 K": [-604, -406, -211, -48], "600 K": [-678, -480, -284, -117], "900 K": [-743, -545, -349, -176]}, "third": {"300 K": [-583, -385, -194, -64], "600 K": [-683, -485, -292, -151], "900 K": [-761, -563, -368, -197]}}, "conductivity_over_relaxation_time_1e18_per_ohm_m_s": {"300 K": [0.03, 0.3, 2.9, 26], "600 K": [0.027, 0.27, 2.7, 24], "900 K": [0.024, 0.24, 2.4, 21]}, "conductivity_over_relaxation_time_by_axis_1e18_per_ohm_m_s": {"best conducting": {"300 K": [0.062, 0.62, 6.1, 54], "600 K": [0.057, 0.57, 5.7, 50], "900 K": [0.05, 0.5, 5.0, 45]}, "second": {"300 K": [0.026, 0.26, 2.6, 23], "600 K": [0.024, 0.24, 2.4, 21], "900 K": [0.021, 0.21, 2.1, 19]}, "third": {"300 K": [0.00055, 0.0055, 0.051, 0.38], "600 K": [0.00046, 0.0046, 0.045, 0.43], "900 K": [0.00044, 0.0044, 0.043, 0.42]}}, "fermi_level_above_the_conduction_band_bottom_eV": {"300 K": [-0.12, -0.06, 0.01, 0.16], "600 K": [-0.29, -0.17, -0.04, 0.14], "900 K": [-0.48, -0.31, -0.12, 0.1]}, "conductivity_mass_in_electron_masses": {"300 K": [0.95, 0.95, 0.96, 1.1], "600 K": [1.0, 1.0, 1.0, 1.2], "900 K": [1.2, 1.2, 1.2, 1.3]}, "seebeck_mass_in_electron_masses": {"300 K": [2.4, 2.4, 2.3, 1.6], "600 K": [2.1, 2.1, 2.1, 2.2], "900 K": [2.3, 2.3, 2.3, 2.5]}, "highest_power_factor_over_relaxation_time_1e10_W_per_m_K2_s": {"300 K": 14, "600 K": 32, "900 K": 63}, "doping_at_that_power_factor_per_cm3": {"300 K": 2e+20, "600 K": 1e+21, "900 K": 1e+21}, "seebeck_coefficient_at_that_power_factor_microvolt_per_K": {"300 K": -164, "600 K": -116, "900 K": -172}, "gap_of_these_bands_eV": 3.12}, "structure": {"cell": {"a": 8.943, "b": 2.937, "c": 5.132, "beta": 101}, "sites": [["Pd", "2a", 0, 0, 0], ["Ge", "2d", 0, 0.5, 0.5], ["O", "4i", 0.1097, 0, 0.3792], ["O", "4i", 0.3891, 0, 0.1441]], "relaxed_in": "r²SCAN+rVV10", "starting_structure": "a calculated one from the Alexandria database"}, "ground_state": {"method": "r²SCAN+rVV10", "program": "dft", "energy_above_hull_meV_per_atom": 95, "magnetic_order": "none"}, "notes_on_the_results": {"notes": ["The bands are r²SCAN's, corrected by a fit to HSE06's own levels at 96 k-points. Near the edges the fit misses a point that is left out of it by about 8 meV, on average.", "The bands have a gap of 3.12 eV, against a gap of 1.85 eV in r²SCAN with spin–orbit coupling.", "Within 0.3 eV of their bottom, the conduction bands have minima at the zone-boundary point k = (0, 0, 0.5) (one valley) and at a point near k = (0.28, 0.25, −0.26) (4 valleys, 0.25 eV higher). Here k is in the reciprocal axes of the conventional cell. Valleys with a barrier of under 15 meV between them count as one.", "The values without an axis are for grains of all orientations side by side. In so low a symmetry the axes are the conductivity's principal ones, which are found anew at each doping and temperature. It can conduct under 5% as well along the third as it does at best, so the coefficient there is of little use.", "The highest power factor is sought among the dopings of 10¹⁷ to 10²¹ per cm³ that give the coefficient the carriers' own sign, and leave the Fermi level within 0.5 eV of the gap. At 600 and 900 K it is still rising at one of those limits."]}, "run_times": {"this_property": ["r²SCAN single point, 2 runs (6 atoms): 5 s (128 k-points) and 9 s (648 k-points) on 4 vCPUs (AMD EPYC).", "r²SCAN single point with band energies, 3 runs (6 atoms, 128 k-points): from 6 s (bands at 45 k-points) to 8 s (bands at 235 k-points) on 4 vCPUs (AMD EPYC), summing to 20 s.", "r²SCAN+SOC single point with band energies, 5 runs (6 atoms, 128 k-points): from 8 s (bands at 76 k-points) to 13 s (bands at 166 k-points) on 16 vCPUs (Intel Xeon), summing to 54 s.", "r²SCAN+SOC single point with band energies, 2 runs (6 atoms, 128 k-points): 14 s (bands at 22 k-points) and 16 s (bands at 28 k-points) on 4 vCPUs (Intel Xeon).", "Gaussian-process model of a hybrid's correction to the bands, 4 runs: 1 to 2 s each on 4 vCPUs (AMD EPYC), summing to 7 s.", "HSE06+SOC single point with band energies, 3 runs (6 atoms, 80 k-points, light settings): from 14 s (bands at 28 k-points) to 42 s (bands at 20 k-points) on 16 vCPUs, summing to 86 s.", "BoltzTraP2, band interpolation and Boltzmann transport (6 atoms, 6 bands, 680 irreducible k-points): 13 s on 4 vCPUs (AMD EPYC).", "BoltzTraP2, band interpolation and search for valleys (6 atoms, 6 bands, 680 irreducible k-points): 10 s on 4 vCPUs (AMD EPYC).", "Together these used 44 vCPU-minutes."]}}